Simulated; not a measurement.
{"formula": "Tl2UO2(TeO3)2", "space_group": "P2_1/c", "property": "Bader charges", "method": {"name": "r²SCAN+rVV10, with Bader's analysis of the density", "program": "our DFT code", "known_error": "In our tests on over 100 crystals, our DFT code's and VASP's mean charges of an element differed by 0.01 e in the median, and by about 0.3 e at most, in perchlorates, where our DFT code's match a calculation with all the electrons."}, "notes": ["Sites are numbered by element in the order of the structure's list, and are given only where an element's atoms differ by 0.05 e or more.", "A Bader charge is not an oxidation state: in a salt it's usually smaller, and in an alloy it also counts how the atoms share the space.", "Our own script averages the atoms' charges, and gives any maximum of the density on a bond between two like atoms of a non-metal or metalloid to those atoms.", "The values leave out spin–orbit coupling.", "The remaining notes are on the crystal's structure and ground state.", "Where empty 5f levels set the gap, that in r²SCAN+rVV10 can be far narrower than a hybrid functional's, and we haven't tested it against measurement.", "With spin–orbit coupling a gap in r²SCAN+rVV10 is usually too narrow, so it needn't be nearer the real one than the gap without."], "caution": "The crystal's structure or ground state is in some doubt; see the notes after the results.", "structure": {"cell": {"a": 5.454, "b": 8.146, "c": 21.181, "beta": 102.82}, "sites": [["Tl", "4e", 0.0789, 0.1718, 0.3523], ["Tl", "4e", 0.2809, 0.6069, 0.5512], ["U", "4e", 0.1027, 0.6792, 0.357], ["Te", "4e", 0.3185, 0.0696, 0.5514], ["Te", "4e", 0.4869, 0.5778, 0.7353], ["O", "4e", 0.0702, 0.1712, 0.7023], ["O", "4e", 0.121, 0.2499, 0.0694], ["O", "4e", 0.1717, 0.5114, 0.6814], ["O", "4e", 0.2768, 0.5335, 0.4178], ["O", "4e", 0.3267, 0.6025, 0.2865], ["O", "4e", 0.3843, 0.62, 0.888], ["O", "4e", 0.3976, 0.156, 0.4772], ["O", "4e", 0.4617, 0.2315, 0.8247]], "relaxed_in": "r²SCAN+rVV10", "starting_structure": "a measured one from the Crystallography Open Database"}, "values": {"mean_charges_e": {"Tl": 0.8, "U": 3.05, "Te": 2.34, "O": -1.17}, "charges_of_unlike_sites_e": {"Te1": 2.3, "Te2": 2.39, "O1": -1.02, "O2": -1.23, "O3": -1.22, "O4": -1.01, "O5": -1.22, "O6": -1.21, "O7": -1.21, "O8": -1.21}, "mean_basin_volumes_Å3": {"Tl": 27.5, "U": 14.6, "Te": 18.9, "O": 15.2}}, "ground_state": {"method": "r²SCAN+rVV10", "program": "our DFT code", "energy_above_hull_meV_per_atom": 0, "magnetic_order": "none"}, "notes_on_the_results": {"notes": ["The remaining notes are on the crystal's structure and ground state.", "The ground state's band edges weren't searched for again with spin–orbit coupling, so its gap with that may be too wide."]}, "run_times": {"this_property": ["Our DFT code, r²SCAN+rVV10 single point with Bader charges (52 atoms, 48 k-points): 2.2 min on 16 vCPUs (Intel Xeon)."]}}